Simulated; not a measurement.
{"formula": "LiBe2PH2", "space_group": "P2_1/m", "property": "spin–orbit splittings at the band edges", "method": {"name": "r²SCAN with spin–orbit coupling", "program": "dft", "known_error": "In our tests on 11 semiconductors with no atom heavier than tellurium, r²SCAN's split-off energies were typically 5% under the measured ones (in Carrier and Wei, arXiv:cond-mat/0403409), while its gaps are usually too narrow, and its spin splittings have had only one test against measurement (Sakano et al., arXiv:1205.3005)."}, "notes": ["The bands, and so the gap, were made self-consistent with spin–orbit coupling, with no atom moved.", "The crystal has an inversion, which with time reversal keeps every level twofold, so no band's spins are split.", "Coordinates of k are in the reciprocal axes of the conventional cell.", "The remaining notes are on the crystal's structure and ground state.", "The gap in r²SCAN is typically 20 to 30% too narrow, by our tests."], "values": {"r²SCAN_gap_without_the_coupling_eV": 3.38, "r²SCAN_gap_with_the_coupling_eV": 3.37, "valence_top_at": "zone-boundary point k = (0.5, 0, −0.5)", "conduction_bottom_at": "near k = (0, 0.21, 0.5)", "valence_spin_splitting_meV": 0, "valence_spin_splitting_coefficient_α_eV_Å": 0, "conduction_spin_splitting_meV": 0, "conduction_spin_splitting_coefficient_α_eV_Å": 0}, "structure": {"cell": {"a": 5.862, "b": 4.269, "c": 6.315, "beta": 116.87}, "sites": [["Li", "2e", 0.009, 0.25, 0.3212], ["Be", "4f", 0.3628, 0.0003, 0.0968], ["P", "2e", 0.2776, 0.25, 0.7698], ["H", "2e", 0.3438, 0.25, 0.2537], ["H", "2e", 0.8271, 0.25, 0.9403]], "relaxed_in": "r²SCAN", "starting_structure": "a calculated one from the Alexandria database"}, "ground_state": {"method": "r²SCAN", "program": "dft", "energy_above_hull_meV_per_atom": 0, "magnetic_order": "none"}, "notes_on_the_results": {"notes": ["Without the coupling, neither edge is a threefold level that lies clear of the other bands, so no split-off energy is given."]}, "run_times": {"this_property": ["r²SCAN+SOC single point with band energies (12 atoms, 72 k-points, with a search for the band edges over many further k-points): 4 s on 16 vCPUs (AMD EPYC)."]}}